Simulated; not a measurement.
{"formula": "GaVO3", "space_group": "P2_1/m", "property": "refractive index and optical absorption", "method": {"name": "r²SCAN+U by independent particles, moved to HSE06's gap, without excitons, local fields, phonons or spin–orbit coupling", "program": "dft", "known_error": "We have no test on magnets, and in our tests on 54 other crystals with direct gaps over 1.2 eV, it missed the refractive index measured below the gap by 3% on average."}, "notes": ["In a magnet one shift for all transitions is crude, and those within an ion's own shell, which colour many such crystals, are missing. Its magnetic order, with its orbitals, has less symmetry than the given structure, and so adds to any difference between polarisations. Domains, or warmth, would average that part out.", "The onsets share the error of HSE06's gap. In our tests on seven magnetic oxides of Ti or V, HSE06's gap was 0.9 to 2.2 eV wider than the measured one.", "The remaining notes are on the crystal's structure and ground state.", "In our tests on oxides, the gap in r²SCAN with a U missed measured ones by 0.5 eV on average, and was about as often too wide as too narrow.", "r²SCAN+U can choose the wrong magnetic order, or give one to a crystal that really has none."], "caution": "The crystal's structure or ground state is in some doubt; see the notes after the results.", "structure": {"cell": {"a": 5.068, "b": 3.118, "c": 7.317, "beta": 100.73}, "sites": [["Ga", "2e", 0.1533, 0.25, 0.1538], ["V", "2e", 0.2748, 0.25, 0.582], ["O", "2e", 0.4662, 0.25, 0.36], ["O", "2e", 0.7881, 0.25, 0.9628], ["O", "2e", 0.966, 0.25, 0.3579]], "relaxed_in": "r²SCAN+U (U = 1 eV on V)", "starting_structure": "a calculated one from the Alexandria database"}, "values": {"refractive_index_at_long_wavelengths": 1.96, "electronic_permittivity": 3.85, "refractive_index_at_589_nm": 2.0, "refractive_index_at_589_nm_by_polarisation": {"at 5° from c": 1.95, "at 28° from b": 2.03, "at 29° from a": 2.03}, "birefringence_at_long_wavelengths": 0.068, "birefringence_at_589_nm": 0.077, "abbe_number": 31, "onset_of_direct_absorption_at_1_per_μm_eV": 3.52, "onset_above_band_gap_eV": 0.11, "onset_of_direct_absorption_at_10_per_μm_eV": 5.38, "direct_absorption_at_589_nm_per_μm": 0, "efficiency_of_an_ideal_solar_cell_0.5_μm_thick_by_direct_absorption_percent": 1.0}, "ground_state": {"method": "r²SCAN+U", "program": "dft", "energy_above_hull_meV_per_atom": 114, "magnetic_order": "antiferromagnetic"}, "notes_on_the_results": {"notes": ["Every transition is moved up by 1.43 eV, which makes the least direct gap 3.43 eV, as in HSE06. That is also its band gap, to within 0.02 eV.", "The transition across r²SCAN+U's least direct gap is weak: its Kane energy 2|p|²/m is 0.01 eV, as a mean over polarisations. The first transition at that point whose mean Kane energy is 1 eV or more lies 2.46 eV higher.", "Some polarisation reaches 1 per μm at 3.46 eV, and at 4.26 eV all of them do, a spread of 0.80 eV. The first polarisation lies at 39° from b and the last at 23° from b, 20° apart. In between, the strongest absorption falls back to 1.9 per μm, at 3.77 eV.", "Up to 10 eV, the mean ε₂, smoothed by 0.1 eV, has a peak of 5.4 at 8.6 eV.", "The remaining notes are on the crystal's structure and ground state.", "The crystal lies 114 meV per atom above another structure of this formula, one from our own calculations in space group C2/c."]}, "run_times": {"this_property": ["HSE06 single point with band energies (20 atoms, 36 k-points, bands at 7 k-points, spin-polarised): 58 s on 16 vCPUs (AMD EPYC).", "r²SCAN+U single point with independent-particle optics (20 atoms, 192 k-points, 48-point k-mesh for the optics, 161 bands, k·p interpolation between the k-points, spin-polarised): 74 s on 16 vCPUs (AMD EPYC).", "r²SCAN+U single point with independent-particle optics (20 atoms, 192 k-points, 1 k-point for the optics, 48 empty bands, spin-polarised): 45 s on 16 vCPUs (AMD EPYC).", "Together these used 47 vCPU-minutes."]}}